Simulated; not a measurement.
{"formula": "Ca2Fe2O5", "space_group": "Pbam", "property": "magnetocrystalline anisotropy and orbital moments", "method": {"name": "r²SCAN with spin–orbit coupling, in the projected form, by second variation, without the spins' canting", "program": "dft", "known_error": "On insulators with first-row d³ or high-spin d⁵ ions in our tests, it missed the measured anisotropy by up to 0.35 meV per magnetic atom. On eight of those in the DFT code, second variation missed by up to 0.13 meV, which was half of that crystal's measured value, and gave the wrong sign for one with a tiny anisotropy. r²SCAN has no unique form for spins that can tilt. On 60 random magnets with small cells, in the DFT code but with older PAW data and coarser k-meshes, the spin–orbit part in its multicollinear form, which we trust less, differed from the projected form's by a median of 21%, and had the other sign for 6."}, "notes": ["The anisotropy is for 0 K, and includes the dipolar energy. We haven't tested the orbital moments against measurements.", "An element's sites are numbered as they come in the structure.", "The remaining notes are on the crystal's structure and ground state.", "In our tests on oxides, the gap in r²SCAN with a U missed measured ones by 0.5 eV on average, and was about as often too wide as too narrow.", "r²SCAN+U can choose the wrong magnetic order, or give one to a crystal that really has none."], "values": {"anisotropy_constant_MJ_per_m3": 0.35, "anisotropy_energy_meV_per_magnetic_atom": 0.12, "easy_axis": "c", "hard_axis": "b", "direction_is_clear_of_the_known_error": false, "orbital_moments_μB": {"spins along c": {"Fe": 0.017, "O3": 0.001}, "spins along a": {"Fe": 0.018, "O3": 0.002}}}, "structure": {"cell": {"a": 5.365, "b": 10.072, "c": 3.967}, "sites": [["Ca", "4g", 0.2233, 0.1167, 0], ["Fe", "4h", 0.2469, 0.3614, 0.5], ["O", "2b", 0, 0, 0.5], ["O", "4g", 0.2208, 0.3832, 0], ["O", "4h", 0.0982, 0.6939, 0.5]], "relaxed_in": "r²SCAN+U (U = 2.5 eV on Fe)", "starting_structure": "a calculated one from the Alexandria database"}, "ground_state": {"method": "r²SCAN+U", "program": "dft", "energy_above_hull_meV_per_atom": 40, "magnetic_order": "antiferromagnetic"}, "notes_on_the_results": {"notes": ["In the calculated order, spins are opposed in all of the Fe–Fe pairs at 3.50 Å and in all at 3.85 Å. The real crystal's pattern can be another.", "Spin–orbit coupling is added to the collinear state by second variation. In r²SCAN the spin moments within atomic spheres are Fe ±3.58, O3 ±0.07 μB. This calculation leaves out the U, so its moments and gap differ from the ground state's. Without spin–orbit coupling, and on a rough k-mesh, the gap is about 2.0 eV.", "The easiest direction comes out as c. Spins along a cost 0.117 meV per magnetic atom more, and along b, the hardest, 0.204. The barrier between the first two is K = 0.350 MJ/m³, to within about 0.002 from the k-points and their smearing. In our tests on insulators semilocal functionals have missed by as much as this K, so which direction is easiest is in some doubt.", "In meV per magnetic atom, the energy along a less that along c is made of +0.098 from spin–orbit coupling in second variation and +0.019 from the dipolar fields between the atoms (without a sample's shape). Half the change in each element's spin–orbit energy is Ca +0.001, Fe +0.101, O −0.004. That splits what two elements cause together equally between them, and would add up to the first part if second order were exact.", "Orbital moments are means over a site's atoms, projected on orthogonalised (Löwdin) atomic orbitals, in second variation, and positive where parallel to the atom's spin.", "The dipolar part is summed over the spin density of the run without spin–orbit coupling. It leaves out each atom's field on itself, taking an atom to be all the points that lie nearest to it. With touching spheres as the atoms, it would be +0.017 meV per magnetic atom, in place of +0.019.", "In its projected form, r²SCAN sees the spin density only along the direction that is being tested, so a tilt of the spins away from that direction has no exchange field. Symmetry lets the spins cant when they lie along some of these directions. The projected form leaves out the energy of that canting, which can exceed the whole anisotropy, and reverse its sign. Second variation in the multicollinear form, which includes canting but can also give an ion a false anisotropy, above all one of spin ½, would make the whole energy along a less that along c +0.236 meV per magnetic atom, in place of +0.117.", "The finest k-mesh has 360 points, with a smearing of 0.05 eV. The directions are compared by their free energies at that smearing. The PAW data and the cutoff, of 594 eV, are the defaults of the DFT code.", "The remaining notes are on the crystal's structure and ground state.", "The crystal lies 40 meV per atom above another structure of this formula, a measured one (COD 7229416) in space group Pnma."]}, "run_times": {"this_property": ["r²SCAN single point (36 atoms, 45 k-points, spin-polarised): 18 s on 8 vCPUs (Intel Xeon).", "NumPy and SciPy, dipolar sum over the spin density: 18 s on 8 vCPUs (Intel Xeon).", "r²SCAN single point with force-theorem magnetic anisotropy, continued from the converged state, 2 runs (36 atoms, 45 k-points, 360-point k-mesh for the non-self-consistent bands, spin-polarised): 6.2 to 6.3 min each on 8 vCPUs (Intel Xeon).", "Together these used 1.7 vCPU-hours."]}}